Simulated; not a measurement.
{"material": "Ruddlesden–Popper Ba₃Ti₂O₇, as a (001) film at +2% biaxial strain", "wanted": "its permittivity, soft modes and gap, as a capacitor's dielectric", "series": ["Ruddlesden–Popper A₃Ti₂O₇, as a (001) film at +2% biaxial strain: A changes", "Ruddlesden–Popper Baₙ₊₁TiₙO₃ₙ₊₁, as a (001) film at +2% biaxial strain: n changes", "Ruddlesden–Popper Ba₃Ti₂O₇, as a (001) film under biaxial strain: the strain changes", "Ruddlesden–Popper Ba₃M₂O₇, as a (001) film at +2% biaxial strain: M changes"], "method": "Plane-wave PAW DFT in VASP 6.6.1 (a patched build, r10), at 0 K and without spin, in a neutral periodic cell, Ba₆Ti₄O₁₄. It has a cutoff of 600 eV, mostly the GW potentials, a correction for Pulay stress, and 16 k-points, moved a quarter of a step off Γ. The learned potential PET-MAD searched for distortions from 33 shaken starts, and PBEsol relaxed its lowest 3 minima and went on from the lowest. Each functional relaxed the atoms and the lattice itself, and went on downhill wherever a vibration at Γ was unstable, alone or with a strain, whose stiffness was taken from the learned potential. So only distortions with this cell's period were tried. The film is a bulk cell with no surfaces, which can stretch and shear out of its plane. Its strain is counted from the stress-free cell's lattice in the same functional, made tetragonal at its own volume, and is positive in tension. Force constants are by central differences: along all 69 directions in PBEsol, and along the soft and polar ones (10 in r²SCAN+rVV10 and 10 in the LDA) in the others, with PBEsol's between the rest. Optical permittivities and Born charges are by perturbation theory, which VASP doesn't have for meta-GGAs. So each permittivity that is labelled r²SCAN+rVV10 has that functional's structure and forces, but PBEsol's optical part and Born charges on that structure. For fields of 1 MV/cm, the atoms are relaxed at fixed strain under the field's forces on their zero-field Born charges, with the symmetry that the field leaves. Gaps are on a finer mesh through Γ. A hybrid's is for the r²SCAN+rVV10 structure, as PBEsol's gap there plus the hybrid's change from it on a coarse mesh. The dielectric-dependent hybrid is PBE0 with its share of exact exchange set to 1 over PBEsol's mean optical permittivity there.", "definitions": "Permittivities are relative and at fixed strain, for one domain with classical ions at 0 K, and have no part from moving walls, hopping defects or carriers. a, b and c are the conventional axes of the ideal Ruddlesden–Popper structure, as this cell deforms them. Where it shears them, values along a, b and c are along the three perpendicular directions that lie nearest to them. A mean is a third of the trace. A numerical range is for every force constant being 0.1 eV/Å² stiffer or softer, and a permittivity is given as over a value where a direction that carries a dipole is too flat to resolve. The permittivity between two fields is the change in electric displacement over the change in field, each applied to the relaxed cell. An axis's soft mode is the lowest transverse vibration that gives at least a tenth of the ions' permittivity along it, or else the one that gives most. Where several give about a tenth, a slight change in the forces can change which that is. Even with no strain, a film's plane can split equal vibrations, and so their share. A negative frequency is an imaginary one. A polar distortion is one that allows a polarisation which the ions on their ideal sites wouldn't, and may be only a dopant's off-centring. Shifts are from the nearest ideal sites, less the anions' mean shift. Their polarisation has no part from the electrons, and includes that of the atoms that move around a dopant or vacancy, which isn't ferroelectricity. Space groups hold within 0.012 Å, and coordinations are Hoppe's effective ones. A cell's framework is the bonds of the cations on Ti's sites, up to 1.3 times each one's mean length. The cell counts as its phase while it keeps most of the ideal framework's bonds, gains few others, and keeps roughly its shape, so it may be tilted, distorted, or rebuilt around a dopant.", "known_errors": ["Against measurements, where the first method is judged by marks that were set beforehand. In these checks alone, a cell with any polar distortion counts as having a 1/ε of 0, since none of the measured crystals is ferroelectric.", "1/ε of titanates and KTaO₃ at room temperature, in r²SCAN+rVV10, PBEsol and the LDA: 5 values are off by a mean 46%, 61% and 32%, or with signs −43%, −61% and −12% (mark 20%). That misses. Scored again afterwards, with each polar cell's own permittivity: 5 values are off by a mean 36%, 42% and 32%, or with signs −33%, −41% and −12%.", "1/ε of rutile, titanates and BaZrO₃ under 50 K, in r²SCAN+rVV10, PBEsol and the LDA: 6 values are off by a mean 32%, 49% and 31%, or with signs −27%, −49% and −2.7% (mark 20%). That misses.", "1/ε between undoped oxides or their axes, in r²SCAN+rVV10, PBEsol and the LDA: 20 changes are off by 23%, 24% and 26% of their mean size (mark 50%); the sign is right in 20, 20 and 20 of 20 (mark 80%). That passes. Scored again afterwards, with each polar cell's own permittivity: 20 changes are off by 24%, 26% and 26% of their mean size; the sign is right in 20, 19 and 20 of 20.", "Whether a crystal, alloy or strained film is ferroelectric when cold, in r²SCAN+rVV10, PBEsol and the LDA: it's right in 17, 15 and 17 of 19 (mark 80%). That passes.", "Anatase's soft mode under strain, with no measurement on strained rutile, in r²SCAN+rVV10, PBEsol and the LDA: 3 changes are off by 113%, 121% and 62% of their mean size (mark 50%); the sign is right in 3, 3 and 3 of 3 (mark 100%). That misses.", "SrTiO₃'s permittivity between ±1 MV/cm at room temperature, from a fit that is probably extrapolated, and which of two directions in rutile a field lowers more, in r²SCAN+rVV10, PBEsol and the LDA: 1 value is off by 39%, 54% and 17%, or with signs 39%, 54% and 17% (mark 30%); the sign is right in 1, 1 and 1 of 1 (mark 100%). That misses.", "Undoped oxides' soft modes at room temperature, in r²SCAN+rVV10, PBEsol and the LDA: 11 values are off by a mean 17%, 27% and 15%, or with signs −14%, −27% and −9% (mark 15%). That misses.", "Lattice constants from rutile to RuO₂, IrO₂ and SnO₂, in r²SCAN+rVV10, PBEsol and the LDA: 6 changes are off by 10%, 17% and 16% of their mean size (mark 20%); the sign is right in 6, 6 and 6 of 6 (mark 100%). That passes.", "Undoped oxides' lattice constants at room temperature, in r²SCAN+rVV10, PBEsol and the LDA: 12 values are off by a mean 0.2%, 0.3% and 1.2%, or with signs −0.2%, −0.3% and −1.2% (mark 0.5%). That passes.", "Undoped oxides' optical permittivity, which for the first method is PBEsol's on its structure, in r²SCAN+rVV10, PBEsol and the LDA: 7 values are off by a mean 15%, 16% and 15%, or with signs 15%, 16% and 15% (mark 10%). That misses.", "Undoped oxides' gaps, mostly optical ones, in HSE06, the dielectric-dependent hybrid, r²SCAN+rVV10, PBEsol and the LDA: 18 values are off by a mean 8%, 6%, 29%, 42% and 40%, or with signs −2.6%, 3.0%, −29%, −42% and −40% (mark 10%); 11 changes are off by 38%, 20%, 38%, 48% and 43% of their mean size (mark 50%); the sign is right in 10, 11, 10, 9 and 10 of 11 (mark 80%). That passes.", "A ferroelectric cell's permittivity is that of one frozen domain. So a dopant or strain that makes it more polar can lower it here, and yet raise it at room temperature, by bringing the Curie point nearer. No such permittivity has a check against measurements.", "A finer k-mesh moved a soft mode's force constant by up to 0.1 eV/Å² in rutile, anatase and SrTiO₃, which is about 3% of a permittivity of 100, and 30% of one of 1,000. Equivalent axes can differ by as much. Four cases were repeated whole on finer meshes, which moved their gaps by under 1%.", "In the first 63 repeats in Quantum ESPRESSO, with other potentials, PBEsol's 1/ε differed by a median 3%. Soft crystals differed more: KTaO₃'s permittivity was about 330 here and 2,500 there, and BaO's 109 and 75.", "The learned potential slightly favours polar forms. Of the first 135 cells that were searched again from another seed, two ended lower, by 1 and 4 meV per formula unit. "], "doubts": ["Some of these results are doubtful; see the notes after them."], "static_permittivity_normal_to_the_film": {"r²SCAN+rVV10": 23.2, "PBEsol": 24.3, "LDA": 23.2}, "static_permittivity_along_a_b_c": {"r²SCAN+rVV10": [30.9, 30.9, 23.2], "PBEsol": [35.0, 35.0, 24.3], "LDA": [43.8, 43.8, 23.2]}, "mean_static_permittivity": {"r²SCAN+rVV10": 28.3, "PBEsol": 31.4, "LDA": 36.9}, "principal_static_permittivities": {"r²SCAN+rVV10": [23.2, 24.1, 37.7], "PBEsol": [24.3, 27.2, 42.7], "LDA": [23.2, 33.6, 53.9]}, "optical_permittivity_along_a_b_c": {"PBEsol on the r²SCAN+rVV10 structure": [5.15, 5.15, 5.31], "PBEsol": [5.19, 5.19, 5.34], "LDA": [5.34, 5.34, 5.43]}, "normal to the film": {"static_permittivity's_numerical_range": {"r²SCAN+rVV10": [23.0, 23.5], "PBEsol": [24.0, 24.6], "LDA": [23.0, 23.5]}, "permittivity_between_fields_of_±1_MV_per_cm": {"r²SCAN+rVV10": 23.2, "PBEsol": 24.3, "LDA": 23.2}, "polarisation_gained_in_each_field_uC_per_cm2": {"r²SCAN+rVV10": [1.97, 1.97], "PBEsol": [2.06, 2.06], "LDA": [1.97, 1.97]}, "energy_stored_in_each_field_J_per_cm3": {"r²SCAN+rVV10": [0.98, 0.98], "PBEsol": [1.03, 1.03], "LDA": [0.99, 0.99]}}, "soft_mode_along_a_b_c_per_cm": {"r²SCAN+rVV10": [154, 154, 183], "PBEsol": [141, 141, 175], "LDA": [148, 148, 184]}, "its_share_of_the_ions'_permittivity": {"r²SCAN+rVV10": [0.29, 0.29, 0.32], "PBEsol": [0.32, 0.32, 0.35], "LDA": [0.36, 0.36, 0.34]}, "the_cell's_lowest_and_highest_optical_vibration_per_cm": {"PBEsol": [76, 737]}, "gap_eV": {"r²SCAN+rVV10": 2.91, "PBEsol": 2.48, "LDA": 2.31, "HSE06": 4.06, "dielectric-dependent hybrid": 4.27}, "dielectric-dependent_hybrid's_share_of_exact_exchange": 0.192, "space_group": {"r²SCAN+rVV10": "Fmm2, with a polar distortion", "PBEsol": "Fmm2, with a polar distortion", "LDA": "Fmm2, with a polar distortion"}, "a_b_c_A": {"r²SCAN+rVV10": [4.09, 4.09, 20.897], "PBEsol": [4.074, 4.074, 20.793], "LDA": [4.026, 4.026, 20.653]}, "angles_deg": {"r²SCAN+rVV10": [90.0, 90.0, 90.0], "PBEsol": [90.0, 90.0, 90.0], "LDA": [90.0, 90.0, 90.0]}, "volume_per_formula_unit_A3": {"r²SCAN+rVV10": 174.81, "PBEsol": 172.6, "LDA": 167.39}, "mean_polar_shift_of_Ti_along_a_b_c_A": {"r²SCAN+rVV10": [-0.143, -0.143, 0.0], "PBEsol": [-0.14, -0.14, 0.0], "LDA": [-0.115, -0.115, 0.0]}, "polarisation_of_the_ions'_shifts_by_formal_charges_uC_per_cm2": {"r²SCAN+rVV10": 21.1, "PBEsol": 21.2, "LDA": 17.8}, "mean_angle_at_the_anions_that_join_octahedra_deg": {"r²SCAN+rVV10": 172.7, "PBEsol": 172.8, "LDA": 174.0}, "as_a_film": {"normal_along_a_b_c": [0.0, 0.0, 1.0], "mean_stress_in_the_plane_GPa": {"r²SCAN+rVV10": 2.9, "PBEsol": 2.8, "LDA": 3.5}, "energy_over_the_stress-free_cell_meV_per_formula_unit": {"r²SCAN+rVV10": 67.7, "PBEsol": 64.1, "LDA": 78.0}}, "what_explains_them_in_r²SCAN+rVV10": {"by_element": {"Ba": {"mean_bond_A": 2.817, "shortest_bond_A": 2.712, "coordination": 9.7, "largest_shift_A": 0.12, "mean_PBEsol_born_charge_along_a_b_c_e": [2.72, 2.72, 2.87]}, "Ti": {"mean_bond_A": 1.948, "shortest_bond_A": 1.873, "coordination": 5.0, "largest_shift_A": 0.2, "mean_PBEsol_born_charge_along_a_b_c_e": [5.55, 5.55, 5.56]}, "O": {"largest_shift_A": 0.09, "mean_PBEsol_born_charge_along_a_b_c_e": [-2.75, -2.75, -2.82]}}, "framework's_bonds": {"ideal": 24, "lost": 0, "new": 0}, "valence_edge": {"over_the_mean_potential_at_the_oxygen_cores_eV": 121.9, "elements'_shares": {"O": 0.98}}, "conduction_edge": {"over_the_mean_potential_at_the_oxygen_cores_eV": 124.8, "elements'_shares": {"Ti": 0.86, "O": 0.12}}}, "changes": {"from": "Ruddlesden–Popper Ba₃Ti₂O₇, as a (001) film at 0% biaxial strain", "1000 over the static permittivity normal to the film": {"r²SCAN+rVV10": 6.8, "PBEsol": 6.3, "LDA": 6.6, "methods_agree_on_the_sign": "yes"}, "1000 over the mean static permittivity": {"r²SCAN+rVV10": 14.5, "PBEsol": 14.4, "LDA": 21.5, "methods_agree_on_the_sign": "yes"}, "the permittivity between fields of ±1 MV/cm normal to the film": {"r²SCAN+rVV10": -4.4, "PBEsol": -4.4, "LDA": -4.2, "methods_agree_on_the_sign": "yes"}, "the gap, in eV": {"r²SCAN+rVV10": 0.26, "PBEsol": 0.27, "LDA": 0.32, "HSE06": 0.29, "dielectric-dependent hybrid": 0.37, "methods_agree_on_the_sign": "yes"}}, "r²SCAN+rVV10_structure": {"cell_A": [[4.09, 4.09, 0.0], [4.09, -4.09, 0.0], [-2.045, -2.045, -10.449]], "fractional_positions": {"Ba": "0.1752 0.5000 0.3670; 0.9901 0.5000 0.0000; 0.6752 0.0000 0.3670; 0.3082 0.0000 0.6330; 0.4901 0.0000 0.0000; 0.8082 0.5000 0.6330", "Ti": "0.3806 0.5000 0.8098; 0.0708 0.0000 0.1902; 0.8806 0.0000 0.8098; 0.5708 0.5000 0.1902", "O": "0.1657 0.2583 0.8109; 0.1657 0.7417 0.8109; 0.3242 0.5000 0.6263; 0.3548 0.2583 0.1891; 0.6657 0.2417 0.8109; 0.1979 0.0000 0.3737; 0.8242 0.0000 0.6263; 0.0120 0.0000 0.0000; 0.3548 0.7417 0.1891; 0.6657 0.7583 0.8109; 0.8548 0.7583 0.1891; 0.8548 0.2417 0.1891; 0.6979 0.5000 0.3737; 0.5120 0.5000 0.0000"}}, "notes_on_the_results": {"doubts": ["In PBEsol and the LDA the cell is polar, so its permittivity may be a frozen ferroelectric's, and far from that at room temperature."]}, "run_times": ["a search with the learned potential PET-MAD, 2 runs (24 atoms): 46 to 77 s each on 16 vCPUs (AMD EPYC, Intel Xeon).", "PBEsol relaxation in VASP, 8 runs (24 atoms): 263 to 583 s each on 16 vCPUs (AMD EPYC).", "PBEsol forces on displaced atoms in VASP, 6 runs (24 atoms): 857 to 1,298 s each on 16 vCPUs (AMD EPYC, Intel Xeon).", "r²SCAN+rVV10 relaxation in VASP, 2 runs (24 atoms): 1,098 to 1,109 s each on 16 vCPUs (AMD EPYC).", "PBEsol permittivity and Born charges by perturbation theory in VASP, 3 runs (24 atoms): 1,006 to 1,729 s each on 16 vCPUs (AMD EPYC, Intel Xeon).", "r²SCAN+rVV10 forces on displaced atoms in VASP, 6 runs (24 atoms): 801 to 1,998 s each on 16 vCPUs (AMD EPYC, Intel Xeon).", "r²SCAN+rVV10 relaxation under constant forces in VASP (24 atoms): 1,094 s on 16 vCPUs (Intel Xeon).", "r²SCAN+rVV10 levels on a fine mesh in VASP (24 atoms): 408 s on 16 vCPUs (AMD EPYC).", "PBEsol relaxation under constant forces in VASP (24 atoms): 214 s on 16 vCPUs (Intel Xeon).", "PBEsol levels on a fine mesh in VASP, 3 runs (24 atoms): 158 to 267 s each on 16 vCPUs (AMD EPYC).", "LDA relaxation in VASP, 2 runs (24 atoms): 414 to 607 s each on 16 vCPUs (AMD EPYC).", "LDA forces on displaced atoms in VASP, 3 runs (24 atoms): 607 to 1,016 s each on 16 vCPUs (AMD EPYC).", "LDA permittivity and Born charges by perturbation theory in VASP (24 atoms): 1,669 s on 16 vCPUs (Intel Xeon).", "LDA relaxation under constant forces in VASP (24 atoms): 274 s on 16 vCPUs (AMD EPYC).", "LDA levels on a fine mesh in VASP (24 atoms): 210 s on 16 vCPUs (AMD EPYC).", "HSE06 single point in VASP, 2 runs (24 atoms): 606 to 621 s each on 32 vCPUs (AMD EPYC).", "dielectric-dependent hybrid single point in VASP (24 atoms): 607 s on 32 vCPUs (AMD EPYC)."]}